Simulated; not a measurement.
{"formula": "InSbTe2", "space_group": "R3m", "property": "Bader charges", "method": {"name": "r²SCAN+rVV10, with Bader's analysis of the density", "program": "our DFT code", "known_error": "In our tests on over 100 crystals, our DFT code's and VASP's mean charges of an element differed by 0.01 e in the median, and by about 0.3 e at most, in perchlorates, where our DFT code's match a calculation with all the electrons."}, "notes": ["Sites are numbered by element in the order of the structure's list, and are given only where an element's atoms differ by 0.05 e or more.", "A Bader charge is not an oxidation state: in a salt it's usually smaller, and in an alloy it also counts how the atoms share the space.", "Our own script averages the atoms' charges, and gives any maximum of the density on a bond between two like atoms of a non-metal or metalloid to those atoms.", "Electrons between the atoms, as in an electride, count as an atom's unless the density has a maximum there.", "The values leave out spin–orbit coupling."], "values": {"mean_charges_e": {"In": 0.5, "Sb": 0.6, "Te": -0.55}, "charges_of_unlike_sites_e": {"Te1": -0.61, "Te2": -0.5}, "mean_basin_volumes_Å3": {"In": 29.9, "Sb": 25.7, "Te": 37.6}}, "structure": {"cell": {"a": 4.329, "c": 24.197}, "sites": [["In", "3a", 0, 0, 0], ["Sb", "3a", 0, 0, 0.1735], ["Te", "3a", 0, 0, 0.5848], ["Te", "3a", 0, 0, 0.7681]], "relaxed_in": "r²SCAN+rVV10", "starting_structure": "a calculated one from the Alexandria database"}, "ground_state": {"method": "r²SCAN+rVV10", "program": "our DFT code", "energy_above_hull_meV_per_atom": 135, "magnetic_order": "none"}, "notes_on_the_results": {"notes": ["The remaining notes are on the crystal's structure and ground state.", "Another structure of this formula, one built by analogy with a form of TlSbTe₂, in space group R-3m, lies 47 meV per atom below the crystal."]}, "run_times": {"this_property": ["Our DFT code, r²SCAN+rVV10 single point with Bader charges (4 atoms, 2,025 k-points): 29 s on 4 vCPUs (AMD EPYC)."]}}